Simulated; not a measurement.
{"series": "Defects on O's site in α-Ga2O3, at a charge of −1, as scatterers of heat", "what_changes": "the guest", "about": "These values are gathered from the members' own records, and the series may have further members that aren't given here. A pair of members is compared in the methods that have both. The methods disagree on it if two put it in opposite orders, each by more than any stated margin, and it's otherwise too close to tell if one is within that margin. Signs are counted likewise. A percentage is null where the mean size is within the margin. Agreement between methods doesn't show that they're right.", "quantities": [{"quantity": "the thermal resistivity that 1e20 defects per cm³ add at 300 K, in m K/kW", "methods_and_checks": ["Each value is from VASP's force constants in that method, our T-matrix for one defect, and phono3py's Boltzmann equation, with our own sum over the three lowest branches. HSE06 and PBEsol take part of their force constants from r²SCAN, so the three aren't independent. Scattering by free carriers is left out, and for dopants that give them the measured added resistivity is typically four times r²SCAN's. For other impurities r²SCAN's is typically off by a factor of 1.6, either way. Both missed our pass mark of 1.5. Defects nearly always lower the conductivity, so the tally of signs says little here."], "members": [{"member": "C", "r²SCAN": 3.56, "HSE06": 3.74, "PBEsol": 3.86}, {"member": "N", "r²SCAN": 1.43, "HSE06": 1.58, "PBEsol": 1.43}, {"member": "P", "r²SCAN": 17.3, "HSE06": 18.9, "PBEsol": 16.9}, {"member": "As", "r²SCAN": 25.8, "HSE06": 27.9, "PBEsol": 27.4}], "agreement": {"all methods": {"on_each_member's_sign": {"agree": 4, "disagree": 0}, "on_each_pair's_order": {"agree": 6, "disagree": 0}}, "HSE06 against r²SCAN": {"on_each_member's_sign": {"agree": 4, "disagree": 0}, "on_each_pair's_order": {"agree": 6, "disagree": 0}, "mean_difference": 1.01, "mean_absolute_difference_as_percent_of_the_mean_size": 8.4, "mean_absolute_difference_in_changes_between_members_as_percent_of_their_mean_size": 8.4}, "PBEsol against r²SCAN": {"on_each_member's_sign": {"agree": 4, "disagree": 0}, "on_each_pair's_order": {"agree": 6, "disagree": 0}, "mean_difference": 0.375, "mean_absolute_difference_as_percent_of_the_mean_size": 4.8, "mean_absolute_difference_in_changes_between_members_as_percent_of_their_mean_size": 7.3}}}, {"quantity": "the fall in the conductivity, as a mean over directions, at 300 K with 1e20 defects per cm³, in per cent", "methods_and_checks": ["Each value is from VASP's force constants in that method, our T-matrix for one defect, and phono3py's Boltzmann equation, with our own sum over the three lowest branches. HSE06 and PBEsol take part of their force constants from r²SCAN, so the three aren't independent. Scattering by free carriers is left out, and for dopants that give them the measured added resistivity is typically four times r²SCAN's. For other impurities r²SCAN's is typically off by a factor of 1.6, either way. Both missed our pass mark of 1.5. Defects nearly always lower the conductivity, so the tally of signs says little here."], "members": [{"member": "C", "r²SCAN": 5.5, "HSE06": 5.2, "PBEsol": 5.5}, {"member": "N", "r²SCAN": 2.3, "HSE06": 2.3, "PBEsol": 2.1}, {"member": "P", "r²SCAN": 21.8, "HSE06": 21.6, "PBEsol": 20.3}, {"member": "As", "r²SCAN": 29.4, "HSE06": 28.9, "PBEsol": 29.3}], "agreement": {"margin": 1.0, "all methods": {"on_each_member's_sign": {"agree": 4, "disagree": 0}, "on_each_pair's_order": {"agree": 6, "disagree": 0}}, "HSE06 against r²SCAN": {"on_each_member's_sign": {"agree": 4, "disagree": 0}, "on_each_pair's_order": {"agree": 6, "disagree": 0}, "mean_difference": -0.25, "mean_absolute_difference_as_percent_of_the_mean_size": 1.7, "mean_absolute_difference_in_changes_between_members_as_percent_of_their_mean_size": 1.6}, "PBEsol against r²SCAN": {"on_each_member's_sign": {"agree": 4, "disagree": 0}, "on_each_pair's_order": {"agree": 6, "disagree": 0}, "mean_difference": -0.45, "mean_absolute_difference_as_percent_of_the_mean_size": 3.1, "mean_absolute_difference_in_changes_between_members_as_percent_of_their_mean_size": 4.7}}}, {"quantity": "the guest's mean stiffness against being moved alone, as a change in per cent from that of the atom that it replaces", "methods_and_checks": ["Each value is from VASP's force constants in that method, our T-matrix for one defect, and phono3py's Boltzmann equation, with our own sum over the three lowest branches. HSE06 and PBEsol take part of their force constants from r²SCAN, so the three aren't independent. Scattering by free carriers is left out, and for dopants that give them the measured added resistivity is typically four times r²SCAN's. For other impurities r²SCAN's is typically off by a factor of 1.6, either way. Both missed our pass mark of 1.5."], "members": [{"member": "C", "r²SCAN": 26.0, "HSE06": 27.0, "PBEsol": 28.0}, {"member": "N", "r²SCAN": 50.0, "HSE06": 53.0, "PBEsol": 52.0}, {"member": "P", "r²SCAN": 61.0, "HSE06": 62.0, "PBEsol": 61.0}, {"member": "As", "r²SCAN": 63.0, "HSE06": 64.0, "PBEsol": 63.0}], "agreement": {"margin": 2.0, "all methods": {"on_each_member's_sign": {"agree": 4, "disagree": 0}, "on_each_pair's_order": {"agree": 5, "disagree": 0, "too_close_to_tell": 1}}, "HSE06 against r²SCAN": {"on_each_member's_sign": {"agree": 4, "disagree": 0}, "on_each_pair's_order": {"agree": 5, "disagree": 0, "too_close_to_tell": 1}, "mean_difference": 1.5, "mean_absolute_difference_as_percent_of_the_mean_size": 3.0, "mean_absolute_difference_in_changes_between_members_as_percent_of_their_mean_size": 4.9}, "PBEsol against r²SCAN": {"on_each_member's_sign": {"agree": 4, "disagree": 0}, "on_each_pair's_order": {"agree": 5, "disagree": 0, "too_close_to_tell": 1}, "mean_difference": 1.0, "mean_absolute_difference_as_percent_of_the_mean_size": 2.0, "mean_absolute_difference_in_changes_between_members_as_percent_of_their_mean_size": 6.6}}}]}